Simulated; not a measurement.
{"formula": "CrMnGaC", "space_group": "P-3m1", "property": "Bader charges", "method": {"name": "r²SCAN, with Bader's analysis of the density", "program": "our DFT code", "known_error": "In our tests on over 100 crystals, our DFT code's and VASP's mean charges of an element differed by 0.01 e in the median, and by about 0.3 e at most, in perchlorates, where our DFT code's match a calculation with all the electrons."}, "notes": ["Sites are numbered by element in the order of the structure's list, and are given only where an element's atoms differ by 0.05 e or more.", "A Bader charge is not an oxidation state: in a salt it's usually smaller, and in an alloy it also counts how the atoms share the space.", "Our own script averages the atoms' charges, and gives any maximum of the density on a bond between two like atoms of a non-metal or metalloid to those atoms.", "Electrons between the atoms, as in an electride, count as an atom's unless the density has a maximum there.", "The remaining notes are on the crystal's structure and ground state.", "r²SCAN puts the magnetic metals Cr, Fe and Co too low in energy beside many of their compounds, so one that has been made can seem unstable, most of all where that element is among its competing phases.", "r²SCAN can give a metal moments that are too large, or that the real one lacks, and can choose the wrong order."], "caution": "The crystal's structure or ground state is in some doubt; see the notes after the results.", "structure": {"cell": {"a": 2.887, "c": 12.54}, "sites": [["Cr", "2d", "1/3", "2/3", 0.0868], ["Mn", "2d", "1/3", "2/3", 0.4119], ["Ga", "2d", "1/3", "2/3", 0.75], ["C", "1a", 0, 0, 0], ["C", "1b", 0, 0, 0.5]], "relaxed_in": "r²SCAN", "starting_structure": "a calculated one from the Open Quantum Materials Database"}, "values": {"mean_charges_e": {"Cr": 0.96, "Mn": 0.83, "Ga": -0.32, "C": -1.46}, "charges_of_unlike_sites_e": {"C1": -1.54, "C2": -1.38}, "mean_basin_volumes_Å3": {"Cr": 9.7, "Mn": 9.9, "Ga": 16.1, "C": 9.7}}, "ground_state": {"method": "r²SCAN", "program": "our DFT code", "energy_above_hull_meV_per_atom": 20, "magnetic_order": "antiferromagnetic"}, "notes_on_the_results": {"notes": ["The remaining notes are on the crystal's structure and ground state.", "In its magnetic order, a distortion strains the crystal by up to 0.7% and shifts atoms by up to 0.06 Å, which is averaged out in the structure that is given."]}, "run_times": {"this_property": ["Our DFT code, r²SCAN single point with Bader charges (16 atoms, 800 k-points, spin-polarised): 67 s on 16 vCPUs (AMD EPYC)."]}}